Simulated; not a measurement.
{"formula": "CaCu3Ga5", "space_group": "Cmcm", "property": "electric field gradients and quadrupole couplings", "method": {"name": "r²SCAN", "program": "dft", "known_error": "In our tests on 74 crystals, 83 quadrupole couplings of various elements lay typically 10% from the measured ones, and within 25% four times in five, though small ones can be far off."}, "notes": ["The gradients are for atoms at rest. Vzz is the tensor's principal value of largest size. A coupling is the size of eQVzz/h, for the isotope's tabulated quadrupole moment Q (Stone, IAEA, INDC(NDS)-0833, 2021). A site's number counts its element's sites in the structure's order."], "caution": "Some of these results are doubtful; see the notes after them.", "values": {"sites": {"Ca": {"Vzz_1e21_V_per_m2": -0.51, "asymmetry": 0.63, "isotope": "43Ca", "quadrupole_coupling_size_MHz": 0.507, "highest_NQR_line_MHz": 0.104}, "Cu1": {"Vzz_1e21_V_per_m2": -1.69, "asymmetry": 0.73, "Vzz_axis": "along c", "isotope": "63Cu", "quadrupole_coupling_size_MHz": 9.0, "highest_NQR_line_MHz": 4.89}, "Cu2": {"Vzz_1e21_V_per_m2": -0.85, "asymmetry": 0.93, "Vzz_axis": "towards a neighbouring Ga", "isotope": "63Cu", "quadrupole_coupling_size_MHz": 4.52, "highest_NQR_line_MHz": 2.57}, "Ga1": {"Vzz_1e21_V_per_m2": 10.7, "asymmetry": 0.1, "isotope": "69Ga", "quadrupole_coupling_size_MHz": 44.1, "highest_NQR_line_MHz": 22.1}, "Ga2": {"Vzz_1e21_V_per_m2": 5.82, "asymmetry": 0.59, "isotope": "69Ga", "quadrupole_coupling_size_MHz": 24.1, "highest_NQR_line_MHz": 12.7}, "Ga3": {"Vzz_1e21_V_per_m2": -4.12, "asymmetry": 0.04, "isotope": "69Ga", "quadrupole_coupling_size_MHz": 17.0, "highest_NQR_line_MHz": 8.52}}}, "structure": {"cell": {"a": 3.935, "b": 12.31, "c": 12.693}, "sites": [["Ca", "4c", 0, 0.1561, 0.25], ["Cu", "4c", 0, 0.8677, 0.25], ["Cu", "8f", 0, 0.3905, 0.5419], ["Ga", "4a", 0, 0, 0], ["Ga", "8f", 0, 0.2007, 0.57], ["Ga", "8f", 0, 0.4459, 0.1524]], "relaxed_in": "r²SCAN", "starting_structure": "a calculated one from the Alexandria database"}, "ground_state": {"method": "r²SCAN", "program": "dft", "energy_above_hull_meV_per_atom": 89, "magnetic_order": "none"}, "notes_on_the_results": {"notes": ["By Löwdin's projections, Cu1's d orbitals hold 9.72 electrons, and dxy + dx²−y² − (dxz + dyz)/2 − dz² is +0.05, with z along the axis of Vzz; Cu2's d orbitals hold 9.70 electrons, and dxy + dx²−y² − (dxz + dyz)/2 − dz² is +0.02, with z along the axis of Vzz. These counts move charge from anions to cations, so they compare only between sites with like neighbours, and to about 0.03 electron. A positive imbalance makes Vzz more positive, but uneven p orbitals, which aren't counted, often outweigh it.", "At Ca, Ga1, Ga2 and Ga3, a coarser mesh of k-points may change the gradient by up to a quarter, or by 0.04 × 10²¹ V/m² where it is small.", "Where the asymmetry is near 1, Vzz's sign and axis say little."]}, "run_times": {"this_property": ["r²SCAN single point with electric field gradients, 2 runs (18 atoms): 13 s (324 k-points) and 21 s (640 k-points) on 16 vCPUs (AMD EPYC).", "r²SCAN single point (18 atoms, 324 k-points): 18 s on 16 vCPUs (AMD EPYC).", "Together these used 14 vCPU-minutes."]}}